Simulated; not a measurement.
{"formula": "Ba4Nb4O11", "space_group": "P4/mmm", "property": "relaxed structure and formation energy", "method": {"name": "r²SCAN", "program": "dft", "known_error": "On oxides and halides in our tests, it missed measured formation enthalpies by 0.07 eV per atom and volumes by 1% on average. Its competing phases and elements may have used any of our builds. Put on one zero, their energies agreed within 0.13 meV per atom in nine of ten, but about one magnetic run in fifty ended in another state."}, "notes": ["A learned potential took the relaxation's first steps, and DFT finished it. No distortion of lower symmetry was looked for, except any that an order of spins or orbitals brings, so the crystal may be unstable against one.", "The hull is built from a list of measured and predicted phases of these elements, in the same method. Most of those were relaxed by a learned potential and then loosely by DFT, which in a few left the potential's cell as it was.", "In our tests the cohesive energies of 22 transition metals missed by 0.4 eV per atom on average, and a compound carries its elements' errors in proportion.", "The states at the Fermi level are averaged over about 0.1 eV.", "A label such as Ba1 counts that element's sites, in the structure's order.", "The formation energy is relative to bcc Ba, bcc Nb and O₂ molecules.", "Our list of phases has no other structure of this formula, so none was compared."], "values": {"formation_energy_eV_per_atom": -2.936, "energy_above_hull_meV_per_atom": 83, "cohesive_energy_eV_per_atom": 6.36, "band_gap_eV": 0.0, "states_at_fermi_level_per_eV_per_atom": 0.22, "unenhanced_sommerfeld_coefficient_mJ_per_K2_per_mol_of_atoms": 0.53, "density_g_per_cm3": 6.61, "volume_Å3_per_atom": 14.5, "magnetic_order": "none", "dimensions_of_bonding": 3, "is_polar": false, "nearest_neighbours_Å": {"Nb–O": 2.03, "Ba–O": 2.89}, "neighbours": {"Ba1": "10 O (2 at 2.89 and 8 at 2.90 Å)", "Ba2": "12 O (4 at 2.89 and 8 at 2.90 Å) [BaO₁₂ cuboctahedron]", "Nb1": "6 O (5 at 2.05 and 1 at 2.07 Å) [NbO₆ octahedron]", "Nb2": "5 O (1 at 2.03 and 4 at 2.04 Å) [NbO₅ square pyramid]", "O1, O2, O3 and O4": "2 Nb at 2.03 to 2.07 Å (179 to 180° apart) and 4 Ba at 2.89 to 2.90 Å"}, "shortest_distances_of_other_pairs_Å": {"Ba–Nb": 3.54}, "lowest_mixture_of_other_formulas": [{"formula": "BaNbO3", "space_group": "Pm-3m", "share_of_atoms": 0.658, "formation_energy_eV_per_atom": -3.116, "structure_is_from": "the Materials Project"}, {"formula": "Ba3Nb2O7", "space_group": "I4/mmm", "share_of_atoms": 0.316, "formation_energy_eV_per_atom": -3.067, "structure_is_from": "OQMD"}, {"formula": "Nb", "share_of_atoms": 0.026}], "energy_above_that_mixture_meV_per_atom": 83}, "structure": {"cell": {"a": 5.786, "c": 8.23}, "sites": [["Ba", "2e", 0, 0.5, 0.5], ["Ba", "2f", 0, 0.5, 0], ["Nb", "2g", 0, 0, 0.2488], ["Nb", "2h", 0.5, 0.5, 0.2469], ["O", "1a", 0, 0, 0], ["O", "1b", 0, 0, 0.5], ["O", "1c", 0.5, 0.5, 0], ["O", "8r", 0.2504, 0.2504, 0.2504]], "relaxed_in": "r²SCAN", "before_relaxation": {"source": "a calculated one from the Open Quantum Materials Database", "space_group": "P4/mmm", "cell": {"a": 5.822, "c": 8.251}, "sites": [["Ba", "2e", 0, 0.5, 0.5], ["Ba", "2f", 0, 0.5, 0], ["Nb", "2g", 0, 0, 0.249], ["Nb", "2h", 0.5, 0.5, 0.2483], ["O", "1a", 0, 0, 0], ["O", "1b", 0, 0, 0.5], ["O", "1c", 0.5, 0.5, 0], ["O", "8r", 0.2506, 0.2506, 0.2511]]}}, "notes_on_the_results": {"notes": ["Through its 10 O, Ba1 shares faces with 6 Ba and 4 Nb, edges with 4 Nb, and corners with 10 Ba. Through its 12 O, Ba2 shares faces with 6 Ba and 8 Nb, and corners with 12 Ba. Through its 6 O, Nb1 shares faces with 8 Ba, and corners with 6 Nb (Nb–O–Nb 179 to 180°). Through its 5 O, Nb2 shares faces with 4 Ba, edges with 4 Ba, and corners with 5 Nb (Nb–O–Nb 179 to 180°).", "Weak moments appear on a coarse mesh of k-points, but not on the finest.", "Its electrons could fill whole bands, but these overlap the next by at least 1.43 eV."]}, "run_times": {"relaxation_and_ground_state": ["The learned potential PET-MAD, first guess at the structure, which DFT may not use (19 atoms): 20 s on 4 vCPUs (Intel Xeon).", "r²SCAN single point, 12 runs: from 8 s (19 atoms, 64 k-points, light settings) to 3.0 min (19 atoms, 360 k-points, spin-polarised) on 4 vCPUs, summing to 8.0 min.", "r²SCAN relaxation, 2 runs (19 atoms): 17 s (360 k-points, 4 steps) and 21 s (150 k-points, spin-polarised, 5 steps) on 16 vCPUs (AMD EPYC).", "r²SCAN single point with band energies (19 atoms, 150 k-points, bands at 97 k-points): 29 s on 4 vCPUs (Intel Xeon 6975P-C).", "Together these used 45 vCPU-minutes."]}}